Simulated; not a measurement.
{"formula": "K3Fe2Se4", "space_group": "Pnma", "property": "lattice thermal conductivity", "of": {"temperature_K": 300}, "method": {"name": "the phonons' Boltzmann equation with three-phonon, four-phonon and isotope scattering but none by spins, and wave-like tunnelling between branches, on forces from r²SCAN+rVV10", "program": "The DFT code, phono3py 4.13 and FourPhonon 1.3, with our own scripts for the force constants", "known_error": "In our test of r²SCAN near 300 K on 44 crystals that are bonded in three dimensions, it lay typically 13% above single crystals' measured values and 50% above polycrystals', and one in ten was off by a factor of 2. None of those was a metal or a magnet, or held hydrogen."}, "notes": ["The conductivity is a mean over directions, for the perfect lattice as it is at 0 K, whether or not that survives to this temperature.", "The force constants were fitted to the forces in 40 randomly displaced supercells, with Born charges found by perturbation theory with PBEsol+U, on the crystal as relaxed in that, with a U of 3.5 eV on Fe.", "The forces are those of the antiferromagnetic state that was calculated, at 0 K. Heat that the spins carry is left out, and so is their scattering of phonons. That scattering would lower the lattice's part, above all where the spins are disordered. In our test at 300 K, MnF₂, MnO and MnTe, and NiO and Fe₂O₃ with a U, came out at 0.7 to 1.4 times their measured conductivities, but Cr₂O₃ at 3.4 times.", "The strongest bonds set the cubic forces' share, which says little of a loosely held atom.", "The carriers' medians are weighted by the heat that each mode carries, and that of the free path needn't be the product of the other two. These medians follow whichever modes still carry the heat, so more scattering can raise them.", "Branches are counted from the lowest at each wavevector.", "The phonons' mesh has 175 wavevectors, and a listed mode's share of the heat is that of all its equivalent wavevectors together. The modes nearest Γ also stand for the longer waves that the mesh misses, so their shares, and those of the lowest frequencies, depend on the mesh.", "Tunnelling between branches is in the conductivity, and is left out of the shares of the heat and of the medians.", "An element's sites are numbered in the order in which the structure lists them.", "The heat capacity and the diffusivity too are the vibrations' alone.", "Wavevectors q are in the reciprocal axes of the conventional cell.", "The remaining notes are on the crystal's structure and ground state.", "Without a U, the gap in r²SCAN+rVV10 of a compound with moments on an open d shell can be several times too narrow.", "r²SCAN+rVV10 can choose the wrong magnetic order, or give one to a crystal that really has none."], "structure": {"cell": {"a": 7.434, "b": 11.078, "c": 11.983}, "sites": [["K", "4c", 0.0848, 0.25, 0.2359], ["K", "8d", 0.0703, 0.0703, 0.8654], ["Fe", "8d", 0.0468, 0.1296, 0.5295], ["Se", "4c", 0.3037, 0.25, 0.4654], ["Se", "4c", 0.4025, 0.25, 0.8291], ["Se", "8d", 0.1573, 0.557, 0.6121]], "relaxed_in": "r²SCAN+rVV10", "starting_structure": "a measured one from the Crystallography Open Database"}, "values": {"conductivity_W_per_m_K": 0.7, "conductivity_by_axis_W_per_m_K": {"a": 0.62, "b": 0.86, "c": 0.61}, "isotopically_pure_conductivity_W_per_m_K": 0.71, "conductivity_in_100_nm_grains_W_per_m_K": 0.6, "conductivity_by_axis_within_one_100_nm_grain_W_per_m_K": {"a": 0.52, "b": 0.78, "c": 0.52}, "frequency_below_which_heat_is_carried_in_100_nm_grains_cm-1": {"50%": 33, "90%": 115}, "percent_of_heat_by_the_lowest_three_branches_in_100_nm_grains": 56, "lattice_thermal_diffusivity_mm2_per_s": 0.48, "isochoric_heat_capacity_MJ_per_m3_K": 1.45, "heat_carriers": {"median_free_path_nm": 13, "median_speed_km_per_s": 1.7, "median_lifetime_ps": 6.3, "percent_of_heat_capacity_that_carries_half_the_heat": 0.75}, "frequency_below_which_heat_is_carried_cm-1": {"50%": 29, "90%": 100}, "percent_of_heat_by_frequency_cm-1": {"0 to 20": 23, "20 to 40": 44, "40 to 60": 11, "60 to 80": 7, "80 to 100": 4, "100 to 120": 2, "120 to 140": 1, "140 to 160": 1, "160 to 180": 1, "over 180": 4}, "percent_of_heat_by_branch": {"1": 20, "2": 22, "3": 21, "4": 5, "5": 5, "6": 1, "7 to 108": 26}, "modes_that_carry_the_most_heat": [{"branch": 3, "at": "q = (1/7, 0, 0)", "equivalent_wavevectors": 2, "frequency_cm-1": 21, "speed_km_per_s": 3.2, "lifetime_ps": 22, "percent_of_heat": 4.3}, {"branch": 3, "at": "q = (0, 1/5, 0)", "equivalent_wavevectors": 2, "frequency_cm-1": 21, "speed_km_per_s": 3.3, "lifetime_ps": 20, "percent_of_heat": 3.6}, {"branch": 2, "at": "q = (1/7, 1/5, 0)", "equivalent_wavevectors": 4, "frequency_cm-1": 17, "speed_km_per_s": 1.9, "lifetime_ps": 30, "percent_of_heat": 3.3}, {"branch": 3, "at": "q = (0, 0, 1/5)", "equivalent_wavevectors": 2, "frequency_cm-1": 19, "speed_km_per_s": 3.3, "lifetime_ps": 18, "percent_of_heat": 2.9}, {"branch": 2, "at": "q = (1/7, 1/5, 1/5)", "equivalent_wavevectors": 8, "frequency_cm-1": 20, "speed_km_per_s": 1.9, "lifetime_ps": 14, "percent_of_heat": 2.6}, {"branch": 1, "at": "q = (1/7, 0, 1/5)", "equivalent_wavevectors": 4, "frequency_cm-1": 15, "speed_km_per_s": 1.8, "lifetime_ps": 27, "percent_of_heat": 2.5}, {"branch": 3, "at": "q = (1/7, 0, 1/5)", "equivalent_wavevectors": 4, "frequency_cm-1": 28, "speed_km_per_s": 3.1, "lifetime_ps": 8.5, "percent_of_heat": 2.4}, {"branch": 1, "at": "q = (0, 1/5, 1/5)", "equivalent_wavevectors": 4, "frequency_cm-1": 16, "speed_km_per_s": 1.9, "lifetime_ps": 23, "percent_of_heat": 2.3}], "heat_capacity_weighted_anharmonic_linewidth_percent_of_frequency": 3.0, "cubic_forces_at_classical_thermal_displacements_percent_of_harmonic": 25, "four_phonon_percent_of_heat_carrying_phonons_scattering": 10, "tunnelling_percent_of_conductivity": 24}, "ground_state": {"method": "r²SCAN+rVV10", "program": "dft", "energy_above_hull_meV_per_atom": 0, "magnetic_order": "antiferromagnetic"}, "notes_on_the_results": {"notes": ["The conductivity would be 9% higher without four-phonon scattering, and unchanged in the relaxation-time approximation.", "Our own correction for the longest sound waves, which phono3py's mesh samples poorly, gives 12% of the conductivity.", "The grains' walls are taken to scatter every phonon. The conductivity in grains includes 0.17 W/(m K) of tunnelling, which was calculated again with the walls' scattering added to the modes' widths. The values by axis within one grain include tunnelling.", "Tunnelling isn't calculated again for the mean values without four-phonon scattering and with one isotope of each element, but is held at 0.17 W/(m K).", "By the fitted force constants, the lowest optical mode at Γ is 39 cm⁻¹, moving the atoms mostly along b, with 69% of its kinetic energy on Se (32% on Se3 and 21% on Se1) and 25% on Fe; and the lowest mode of the waves that double the cell, at q = (0, 0, 1/2), is 23 cm⁻¹, moving the atoms mostly along b, with 59% of its kinetic energy on Se (29% on Se3 and 16% on Se2), 21% on Fe and 20% on K (15% on K2). Under 40 cm⁻¹ the fit can be off by tens of cm⁻¹, and can hide a weak instability. A mode can be low because its atoms are heavy, so these shares needn't show which atom is held most loosely.", "A separate calculation of its harmonic spectrum, by frozen waves, found no imaginary mode at its own wavevectors."]}, "run_times": {"this_property": ["Drawing of randomly displaced supercells: 3 s on 4 vCPUs (AMD EPYC).", "r²SCAN+rVV10 single point, 44 runs (spin-polarised): from 64 s (144 atoms, 1 k-point) to 11 min (180 atoms, 2×2×2 k-mesh) on 16 vCPUs, summing to 2.3 h.", "PBEsol+U single point (36 atoms, 12 k-points, spin-polarised): 52 s on 4 vCPUs (Intel Xeon).", "PBEsol+U single point (36 atoms, 54 k-points, spin-polarised): 1.8 min on 16 vCPUs (Intel Xeon).", "PBEsol+U relaxation (36 atoms, 12 k-points, spin-polarised, 5 steps): 74 s on 16 vCPUs (Intel Xeon).", "PBEsol+U single point with band energies, 3 runs (36 atoms, 54 k-points, spin-polarised): from 2.2 min (bands at 16 k-points) to 7.5 min (bands at 47 k-points) on 16 vCPUs (Intel Xeon), summing to 14 min.", "PBEsol+U DFPT permittivity and Born charges with their ground state (36 atoms, 24 k-points, further k-points of its own for the field's response, spin-polarised): 10 min on 16 vCPUs (Intel Xeon).", "phono3py and FourPhonon, phonon Boltzmann transport with three-phonon scattering and randomly sampled four-phonon processes, after a fit of force constants to given forces (36 atoms, 175 three-phonon q-points): 8.6 min on 16 vCPUs (Intel Xeon).", "Together these used 46 vCPU-hours."]}}